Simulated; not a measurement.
{"what": "Modifying a surface, as before an etch: added HCl, on β-Si₃N₄(0001) with 6.0 NH₂ and 6.0 NH per nm²", "coverage": "1 HCl molecule in the cell, which is 0.7 per nm², or 1/3 for each (1×1) cell of the unreconstructed face", "series": "The coverage changes, through 1, 2, 4, 6 and 8 in the cell.", "method": "Plane-wave PAW DFT in our DFT code, with a smooth cutoff centred on 570 eV, a Γ-centred 2×2 mesh, a dipole correction, and Gaussian smearing of 0.02 eV, extrapolated to zero. Slabs and gases were relaxed in r²SCAN+rVV10. RPBE, rev-vdW-DF2 and HSE06 are single points on the r²SCAN+rVV10 structures and lattice, and of those only rev-vdW-DF2 has dispersion. The cell keeps the untreated lattice, so a modified layer can be strained. Energies have no zero-point, thermal or spin–orbit terms, and none is a barrier. Each slab's energy had a search for lower electronic states, spin-polarised ones included (a lighter one in HSE06). Each gas is the lowest of a few shapes, in each functional's own lowest spin, which needn't be the measured ground state.", "starting_surface": "H₄₅N₆₉Si₄₅, over 149.9 Å². The slab was cut from the bulk crystal, with five atomic planes. Its lowest layers are held at the bulk's places, and their cut bonds are capped with H. Its top was annealed with the learned potential PET-MAD-S 1.6, and r²SCAN+rVV10 then chose among several forms. The crystal's own narrow channels run straight through the slab, to its held back.", "search": "Basin hopping with short anneals, on the learned potentials PET-MAD-XS and PET-MAD-S (1.6), which have no spin, tried 4,000 structures, with the added atoms on the surface, in its bonds and beneath it. The lowest structures at a neighbouring coverage (after a further search) and with other added elements were also tried here, first on a learned potential. The surface's own atoms could move, but none was added or lost. A structure didn't count if a molecule had come off (but for a hydride that hydrogen bonds hold), if two like added atoms had bonded, if one lay among the held atoms, or if it stood over 6 Å above the starting top. DFT calculated 14 of them and relaxed 7, with PET-MAD-S choosing the optimiser's steps. The lowest in this cell needn't be the real surface's form, nor one that it can reach.", "known_errors": "This surface's values haven't been checked against measurements. On elemental metals, r²SCAN+rVV10 overbound 14 measured adatoms by a mean 12% of their bonds (0.41 eV), and RPBE erred by 5%. Against nine measured enthalpies of reactions among main-group gases, the bare electronic energies were off by a mean 2% (0.16 eV) in r²SCAN+rVV10, 8% in RPBE, 5% in rev-vdW-DF2 and 2% in HSE06. Against four of tungsten's fluorides, which also lack spin–orbit coupling, r²SCAN+rVV10 overbound by a mean 7% (0.9 eV). Removal energies haven't been checked against measurements, and aren't etch rates. They can jump by several eV between coverages, with how well the hole heals. Of about 1,600 whose remaining atoms another calculation also reached, a fifth were over 10% lower with the rest in its lowest known form. RPBE's removal energies can be far below the others'. In one test each on Si, TiN and HfO₂, relaxing the slabs in RPBE at its own volume raised them by 1, 5 and 19% (up to 0.65 eV), which closed under a fifth of that difference. A second search, twice as hard and from another seed, ended over 0.05 eV a cell above or below the first in 3 of 78 plain overlayers, and in 33 of 76 rebuilt layers. Those 33 differed by a median 3% of the mean reaction energy (0.04 eV), and four by over 10%. On the same structures and one k-point, VASP differed from our DFT code by a mean 0.7% in both 173 reaction energies (0.01 eV) and 100 removal energies (0.03 eV).", "lowest_structure_in_r²SCAN+rVV10": "The added atoms lie on the surface, and break none of its back bonds. Still whole: 0 of the 1 HCl. Formed, and still on the surface: 1 NH₃ (1 bonded to an atom of the surface).", "reaction_energies_eV (negative is downhill)": [{"reaction": "HCl(g) → HCl(surface, split or whole)", "mean_from_the_starting_surface": {"r²SCAN+rVV10": -1.07, "RPBE": -0.48, "rev-vdW-DF2": -0.96, "HSE06": -0.76}, "methods_on_its_sign": "they agree"}], "taking_off_an_atom": {"about": "The energy to take one atom of the surface into the gas, alone or with ligands from within 5 Å. PET-MAD-S ranked up to 12 unlike atoms that have enough within that reach, mostly with only their own and the nearest others, and DFT relaxed what the easiest of those left behind. That had no further search, so each value is an upper bound on its reaction's energy in this cell. A lone atom was taken from a modified site. Bonds and moves are net changes, since a like atom can drop into the hole. Only these products were tried.", "from_this_surface": [{"leaves_as": "NH₃(g)", "its_unpaired_electrons_in_r²SCAN+rVV10": 0, "energy_eV": {"r²SCAN+rVV10": 0.65, "RPBE": 0.02, "rev-vdW-DF2": 0.57, "HSE06": 0.37}, "methods_on_the_sign": "too near zero to tell", "bonds_cut": {"Si–N": 1}, "net_bonds_gained_by_the_rest": {"Si–Cl": 1}, "its_ligands": "It had 3 of its 3 ligands already.", "atoms_tried": 12, "largest_move_of_the_rest_Å": 2.64}]}, "the_modified_layer": {"about": "All in r²SCAN+rVV10, as means over each group. For the surface's own atoms, two numbers are the values before and after the modification. Bonds are judged by distance. A back bond joins two of the starting surface's atoms, other than H and terminal groups, and counts as broken once it's 25% longer or another atom has gone into it. ICOHP (more negative for a stronger covalent bond, and not a bond energy) and the bond order ICOBI come from our DFT code's own, still provisional projection, and compare only between bonds of the same elements. Bader's charges are left out where their basins are in doubt. Löwdin's depend on the projection, and show only trends.", "added_atoms": [{"atoms": "1 Cl, held by hydrogen bonds alone", "Bader_charge_e": -0.78, "Löwdin_charge_e": -0.64}, {"atoms": "1 H, bonded to 1 N", "height_over_those_Å": 0.35, "Bader_charge_e": 0.49, "Löwdin_charge_e": 0.31, "H–N": {"length_Å": 1.067, "ICOHP_eV": -7.96, "ICOBI": 0.7}}], "lowest_and_highest_added_atom_over_the_starting_top_Å": [-0.48, 0.31], "mean_distance_to_the_nearest_like_added_atom_Å": {"Cl": 13.16, "H": 13.16}, "the_surface's_atoms": [{"atoms": "1 N, bonded to 1 H of the added atoms", "rise_Å": 0.02, "Bader_charge_e": [-1.57, -1.41], "change_of_Löwdin_charge_e": 0.23}], "broken_back_bonds_in_the_cell": 0, "held_by_hydrogen_bonds_alone": {"Cl⁻": 1}}, "levels_eV": {"about": "The edges are the highest filled and lowest empty levels on the mesh, from the vacuum over the top face. The whole slab's are often states of its untreated back. They are a thin slab's, which may be surface states, and aren't the bulk's ionisation energy or electron affinity.", "edges": {"r²SCAN+rVV10": {"before": {"whole_slab": [-4.25, -0.52]}, "after": {"whole_slab": [-5.08, -0.99]}}, "HSE06": {"before": {"whole_slab": [-4.84, -0.63]}, "after": {"whole_slab": [-5.68, -1.04]}}}, "rise_of_the_vacuum_level_over_the_held_atoms'_potential": {"r²SCAN+rVV10": 0.84, "RPBE": 0.82, "rev-vdW-DF2": 0.82, "HSE06": 0.85}}, "other_structures": {"others_that_r²SCAN+rVV10_relaxed_to_within_0.01_to_0.2_eV_a_cell": 3, "some_with_other_sites_or_bonds (which needn't be the next lowest)": [{"r²SCAN+rVV10_energy_above_this_one_eV_a_cell": 1.17, "added_atoms": "1 Cl held by hydrogen bonds alone; 1 H bonded to 1 N. Broken bonds of the surface's own: 1. New ones: 1."}]}, "structure": {"about": "Relaxed in r²SCAN+rVV10, in Cartesian Å, and without its 81 deepest atoms.", "cell": [[13.158, 0.0, 0.0], [-6.579, 11.395, 0.0], [0.0, 0.0, 29.0]], "added": ["Cl 4.23 7.71 11.59", "H 2.73 8.62 10.80"], "others": ["H 10.54 0.76 11.31", "H 0.66 4.87 11.30", "H 7.24 1.13 11.30", "H 8.62 5.76 11.28", "H 2.24 1.99 11.25", "H -2.85 8.58 11.25", "H 1.28 9.34 11.22", "H 4.05 5.39 11.02", "H 6.40 8.44 10.99", "H 6.45 10.04 10.67", "H 1.81 0.48 10.66", "H -1.34 8.99 10.63", "H 5.47 4.69 10.63", "H 8.35 4.26 10.60", "H -0.54 5.81 10.58", "H 6.03 2.01 10.57", "H 11.92 1.33 10.56", "N 6.96 9.17 10.55", "N 4.46 4.60 10.55", "N 10.94 1.09 10.45", "N 1.76 8.88 10.45", "N 6.73 1.29 10.44", "N 8.66 5.20 10.44", "N 0.17 5.11 10.44", "N 2.12 1.41 10.43", "N -2.29 8.74 10.43", "H 1.33 7.96 10.27", "H 4.56 9.46 9.78", "H 5.94 6.62 9.74", "H 2.89 6.61 9.68", "H 9.51 2.71 9.64", "H -3.68 10.35 9.63", "H -0.49 3.09 9.63", "H -2.43 5.63 9.63", "H 4.17 1.80 9.62", "H -0.50 10.75 9.59", "N 8.78 0.01 9.21", "N 2.20 3.81 9.16", "N 8.76 7.60 9.15", "Si 3.92 4.00 9.05", "Si 7.74 8.99 9.05", "Si 10.50 0.22 9.04", "Si 7.72 1.39 9.03", "Si 8.11 6.02 9.03", "Si 1.16 5.16 9.03", "Si 1.55 2.22 9.02", "Si -2.70 7.83 9.02", "N 2.17 6.56 8.96", "N -2.01 6.26 8.95", "N 8.76 2.74 8.95", "N -0.15 2.42 8.94", "N 6.41 6.22 8.94", "N 4.53 10.03 8.93", "N -0.17 10.04 8.93", "N 4.57 2.43 8.92", "Si 1.52 9.88 8.92", "N -4.40 10.35 8.92", "N -2.19 3.80 7.66", "N 4.39 7.59 7.63", "N 4.39 0.00 7.62", "N 4.40 4.80 7.57", "N 6.80 9.02 7.57", "N 10.98 1.00 7.57", "Si -1.50 5.39 7.56", "N 0.22 5.23 7.56", "Si -1.16 2.41 7.56", "N 8.53 5.18 7.56", "Si 9.25 3.61 7.56", "Si 5.09 9.17 7.56", "Si 5.41 6.19 7.56", "N 6.80 1.42 7.56", "N -2.16 8.59 7.55", "N 1.96 1.39 7.55", "Si 2.68 7.39 7.55", "Si -3.91 11.21 7.54", "N 1.95 8.97 7.54", "Si 5.08 1.58 7.54", "Si -1.18 10.00 7.54"]}, "run_times": ["r²SCAN+rVV10 relaxation of the starting surface in our DFT code, with other functionals' single points (159 atoms): 418 s on 16 vCPUs (AMD EPYC).", "r²SCAN+rVV10 relaxations of a gas in our DFT code, with other functionals' single points, 2 runs (2 to 4 atoms): 56 to 291 s each on 8 vCPUs (AMD EPYC).", "relaxations with the treatment undone, on the learned potential PET-MAD-S (1.6): 68 s on 16 vCPUs (Intel Xeon 6975P-C).", "HSE06 single points in our DFT code, from r²SCAN+rVV10's states (159 atoms): 39 s on one H100.", "basin hopping on the learned potentials PET-MAD-XS and PET-MAD-S (1.6), 3 runs (161 atoms): 3,357 to 5,133 s each on 16 vCPUs (AMD EPYC).", "r²SCAN+rVV10 relaxations of a coverage's candidates in our DFT code, with other functionals' single points (161 atoms): 2,461 s on 16 vCPUs (Intel Xeon).", "relaxations with a learned potential, and not DFT, 3 runs (161 atoms): 1 to 2 s each on one shared H100.", "r²SCAN+rVV10 relaxations of the surfaces that products leave behind, in our DFT code, with other functionals' single points (157 atoms): 806 s on 16 vCPUs (AMD EPYC).", "HSE06 single points in our DFT code, from r²SCAN+rVV10's states (161 atoms): 55 s on one H200."]}